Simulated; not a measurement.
{"formula": "Al(OH)2Br·2H2O", "space_group": "C2/c", "property": "point defect", "of": {"defect": "O vacancy", "site_is_one_of": [["O", "8f", 0.1312, 0.0403, 0.6764], ["O", "8f", 0.1448, 0.1639, 0.2708]]}, "method": {"name": "r²SCAN+rVV10 supercell at one k-point, searched from several starting structures in PBEsol, corrected for its size, and set against HSE06's band edges", "program": "VASP 6.6.1, with our DFT code for the band edges and the permittivity, and pydefect 0.10.1 for the correction", "known_error": "Seven anion vacancies' levels were 0.6 eV from measured ones on average; formation energies were 0.5 eV off for Schottky and Frenkel pairs, nearly all in halides, and a like calculation of neutral oxygen vacancies was 0.8 eV off."}, "notes": ["Charges from +2 to 0 were calculated, in a supercell of 120 atoms whose images lie 10.9 Å apart. There, at one mean-value k-point, away from Γ, VASP relaxed nine defect structures with PBEsol, and then, with r²SCAN+rVV10, the best at each charge that the defect held. A relaxation stops, often at its first step in the second functional, once it is predicted to gain under 4 meV more in the first or 8 meV in the second, and that gain is counted. One that runs out of steps may have up to 50 meV left. The size correction (after Kumagai and Oba) uses a static permittivity of 4.3 to 5.2 by axis.", "Only the nearest neighbours are listed, so longer bonds may be left out.", "The remaining notes are on the crystal's structure and ground state.", "The gap in r²SCAN+rVV10 is typically 20 to 30% too narrow, by our tests."], "caution": "Some of these results are doubtful; see the notes after them.", "values": {"stable_charges": null, "transition_levels": null, "formation_energy_with_fermi_level_at_valence_band_top_eV": null, "formation_energy_with_fermi_level_in_mid_gap_eV": null}, "structure": {"cell": {"a": 9.068, "b": 13.168, "c": 5.142, "beta": 122.93}, "sites": [["Al", "4e", 0, 0.0502, 0.25], ["O", "8f", 0.1312, 0.0403, 0.6764], ["O", "8f", 0.1448, 0.1639, 0.2708], ["H", "8f", 0.0902, 0.2162, 0.1094], ["H", "8f", 0.2386, 0.0741, 0.8271], ["H", "8f", 0.2576, 0.1493, 0.2962], ["Br", "4e", 0, 0.6553, 0.25]], "relaxed_in": "r²SCAN+rVV10", "starting_structure": "a measured one from the Crystallography Open Database"}, "ground_state": {"method": "r²SCAN+rVV10", "program": "our DFT code", "energy_above_hull_meV_per_atom": 3, "magnetic_order": "none"}, "notes_on_the_results": {"notes": ["The band edges are HSE06's, by our DFT code, 6.3 eV apart. Aligned by the mean electrostatic potential, HSE06's valence-band top lies 0.50 eV below r²SCAN+rVV10's, and its conduction-band bottom 0.36 eV above r²SCAN+rVV10's, whose gap is 5.44 eV with the supercell's settings. Unless it is said below, a deep level stays put while those edges move, so its depth changes by that edge's shift.", "The defect's levels aren't settled, since at a charge of +2 a run didn't finish or didn't settle.", "The study goes on without counting those runs of the defect, so none of the numbers below is settled. As the Fermi level rises through the gap, the defect's charge goes from +2 to 0. (+2/0) lies 2.14 eV above the valence-band top and 4.16 eV below the conduction-band bottom. It takes more than one electron at once (negative U), and there the charge +1 lies 1.05 eV higher.", "At a charge of +2, one H atom nearby moves 2.2 Å away from the site, and then has 1 Br at 1.53 Å, while one other H atom moves 1.4 Å towards the site. At a charge of 0, one H atom nearby moves 1.1 Å, into the empty site, and then has 2 Al at 1.75 to 1.79 Å.", "Formation energy, not settled: 1.72 eV with the Fermi level in mid-gap (−2.56 eV at the valence-band top and 1.72 eV at the conduction-band bottom), with a chemical potential, counted from the element at 0 K, of −2.84 eV for O, in equilibrium with Br₂ gas at 1000 K and 1 bar, solid Al(OH)₃ from the Materials Project, solid AlBr₃·6H₂O (structure by analogy) and solid H₂O from the Materials Project. By these energies the crystal can't form from Br₂, H₂ and O₂ at 1000 K and 1 bar (−1.08 eV for Br, −0.71 eV for H and −1.10 eV for O), so, of the growths that its competing phases allow, the one that needs the least of those gases is taken, whether or not it is the best. Under the conditions that favour it least, it costs 1.06 eV more. Where the energy is below zero, the defect would form until it had moved the Fermi level. These energies put the crystal 3 meV per atom above its competing phases of other formulas, which is within the functional's error, so it is taken as level with them, which narrows the chemical potentials' range or fixes them.", "At a charge of +2 at least one starting structure didn't settle, or rearranged the whole cell, and is left out. It didn't settle on every site, so a lower one may have been missed. No run was made at a negative charge, since the search stops where PBEsol shows no level of the defect's own for more electrons, so such a state isn't ruled out."]}, "run_times": {"this_property": ["Our DFT code, r²SCAN single point (24 atoms, 45 k-points): 7 s on 4 vCPUs (AMD EPYC).", "Our DFT code, r²SCAN single point (24 atoms, 160 k-points): 6 s on 16 vCPUs (AMD EPYC).", "Our DFT code, r²SCAN single point with band energies (24 atoms, 45 k-points, bands at 94 k-points): 7 s on 16 vCPUs (AMD EPYC).", "Our DFT code, r²SCAN single point with band energies, 2 runs (24 atoms, 45 k-points): 9 s (bands at 15 k-points) and 9 s (bands at 17 k-points) on 4 vCPUs (AMD EPYC).", "Our DFT code, HSE06 single point with band energies (24 atoms, 24 k-points, bands at 3 k-points): 52 s on 16 vCPUs (Intel Xeon).", "Our DFT code, r²SCAN single point with band energies (24 atoms, 90 k-points, bands at 4 k-points): 5 s on 16 vCPUs (Intel Xeon).", "Our DFT code, r²SCAN DFPT Γ-point phonons, permittivity and Born charges with their ground state (24 atoms, 45 k-points, further k-points of its own for the field's response): 48 s on 16 vCPUs (Intel Xeon).", "pydefect, finite-size charge corrections, 11 runs: 2 to 4 s each on 4 vCPUs, summing to 29 s.", "Its runs, timed or not, include those on the perfect crystal, and any on an element, but not those behind its hull of competing phases."]}}